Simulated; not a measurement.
{"formula": "SrGaF5", "space_group": "C2/c", "property": "effective masses", "method": {"name": "r²SCAN without spin–orbit coupling or phonons, as the bare bands' conductivity masses, averaged over each edge's carriers at 300 K", "program": "The DFT code and BoltzTraP2 26.3.1", "known_error": "We have no test on bands as narrow as its holes', whose masses depend strongly on the functional, and whose real carriers often hop as small polarons, while in our tests the electrons' masses of 12 semiconductors were 8% off HSE06's."}, "notes": ["A carrier's mass is the harmonic mean over directions.", "The distance to the next band is the least at one k-point, among the states within 0.1 eV of the edge.", "The remaining notes are on the crystal's structure and ground state.", "The gap of a halide in r²SCAN is typically 25 to 35% too narrow, by our tests."], "values": {"electron_mass_mₑ": 0.59, "electron_masses_by_direction_mₑ": {"at 5° from c": 0.57, "at 5° from the normal to the bc plane": 0.58, "along b": 0.61}, "electron_density_of_states_mass_mₑ": 0.58, "effective_density_of_conduction_states_at_300_K_per_cm3": 1.1e+19, "conduction_bottom_at": "Γ", "distance_to_the_next_conduction_band_eV": 2.73, "hole_mass_mₑ": 16, "hole_masses_by_direction_mₑ": {"at 8° from a": 9.1, "along b": 17, "at 8° from the normal to the ab plane": 44}, "hole_density_of_states_mass_mₑ": 15, "effective_density_of_valence_states_at_300_K_per_cm3": 1.4e+21, "valence_top_at": "Γ", "distance_to_the_next_valence_band_eV": 0.0}, "structure": {"cell": {"a": 9.259, "b": 6.655, "c": 7.779, "beta": 114.99}, "sites": [["Sr", "4e", 0, 0.4532, 0.25], ["Ga", "4a", 0, 0, 0], ["F", "4e", 0, 0.0619, 0.25], ["F", "8f", 0.0122, 0.2818, 0.9731], ["F", "8f", 0.2177, 0.0185, 0.6116]], "relaxed_in": "r²SCAN", "starting_structure": "a calculated one from the Open Quantum Materials Database"}, "ground_state": {"method": "r²SCAN", "program": "dft", "energy_above_hull_meV_per_atom": 34, "magnetic_order": "none"}, "notes_on_the_results": {"notes": ["The remaining notes are on the crystal's structure and ground state.", "The crystal lies 34 meV per atom above another structure of this formula, one built by analogy with a form of SrAlF₅, in space group P2_1/c."]}, "run_times": {"this_property": ["r²SCAN single point with band energies, 5 runs (14 atoms, 48 k-points): from 8 s (bands at 72 k-points) to 18 s (bands at 320 k-points) on 16 vCPUs (AMD EPYC), summing to 58 s.", "BoltzTraP2, band interpolation and Boltzmann transport (14 atoms, 9 bands, 507 irreducible k-points): 9 s on 4 vCPUs (AMD EPYC).", "Together these used 16 vCPU-minutes."]}}